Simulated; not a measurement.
{"formula": "MgCdS2", "space_group": "R3m", "property": "lattice thermal conductivity", "of": {"temperature_K": 300}, "method": {"name": "the phonons' Boltzmann equation with three-phonon, four-phonon and isotope scattering, and wave-like tunnelling between branches, on forces from r²SCAN", "program": "The DFT code, phono3py 4.13 and FourPhonon 1.3, with our own scripts for the force constants", "known_error": "In our test of r²SCAN near 300 K on 44 crystals that are bonded in three dimensions, it lay typically 13% above single crystals' measured values and 50% above polycrystals', and one in ten was off by a factor of 2."}, "notes": ["Mg and Cd are ordered here on sites with like surroundings, over which a real sample may mix them at random. The conductivity is the ordered model's. Scattering by disorder is left out, so the disordered alloy's may be several times lower, above all where it mixes unlike masses.", "The conductivity is a mean over directions, for the perfect lattice as it is at 0 K, whether or not that survives to this temperature.", "The force constants were fitted to the forces in 150 randomly displaced supercells, with Born charges found by perturbation theory with r²SCAN.", "The strongest bonds set the cubic forces' share, which says little of a loosely held atom.", "The carriers' medians are weighted by the heat that each mode carries, and that of the free path needn't be the product of the other two. These medians follow whichever modes still carry the heat, so more scattering can raise them.", "Branches are counted from the lowest at each wavevector.", "The phonons' mesh has 3,249 wavevectors, and a listed mode's share of the heat is that of all its equivalent wavevectors together. The modes nearest Γ also stand for the longer waves that the mesh misses, so their shares, and those of the lowest frequencies, depend on the mesh. The four-phonon rates are sampled at random, so the lifetime and share of a mode that is scattered mostly that way can be far off.", "Tunnelling between branches is in the conductivity, and is left out of the shares of the heat and of the medians.", "The grains' walls are taken to scatter every phonon. The values by axis within one grain have the bulk crystal's tunnelling.", "An element's sites are numbered in the order in which the structure lists them.", "Wavevectors q are in the reciprocal axes of the conventional cell.", "The remaining notes are on the crystal's structure and ground state.", "The gap in r²SCAN is typically 20 to 30% too narrow, by our tests."], "values": {"conductivity_W_per_m_K": 13, "conductivity_by_axis_W_per_m_K": {"a": 15, "b": 15, "c": 9.5}, "isotopically_pure_conductivity_W_per_m_K": 14, "conductivity_in_100_nm_grains_W_per_m_K": 7.1, "conductivity_by_axis_within_one_100_nm_grain_W_per_m_K": {"a": 8.9, "b": 8.9, "c": 3.7}, "frequency_below_which_heat_is_carried_in_100_nm_grains_cm-1": {"50%": 83, "90%": 154}, "percent_of_heat_by_the_lowest_three_branches_in_100_nm_grains": 51, "lattice_thermal_diffusivity_mm2_per_s": 8.4, "isochoric_heat_capacity_MJ_per_m3_K": 1.56, "heat_carriers": {"median_free_path_nm": 63, "median_speed_km_per_s": 2.4, "median_lifetime_ps": 29, "percent_of_heat_capacity_that_carries_half_the_heat": 2.4}, "frequency_below_which_heat_is_carried_cm-1": {"50%": 48, "90%": 141}, "percent_of_heat_by_frequency_cm-1": {"0 to 20": 13, "20 to 40": 28, "40 to 60": 18, "60 to 80": 8, "80 to 100": 7, "100 to 120": 8, "120 to 140": 8, "140 to 160": 5, "over 160": 5}, "percent_of_heat_by_branch": {"1": 22, "2": 26, "3": 20, "4": 16, "5": 12, "6": 2, "7 to 12": 2}, "modes_that_carry_the_most_heat": [{"branch": 3, "at": "q = (1/19, 0, 0)", "equivalent_wavevectors": 6, "frequency_cm-1": 26, "speed_km_per_s": 5.0, "lifetime_ps": 160, "percent_of_heat": 4.2}, {"branch": 2, "at": "q = (1/19, 0, 0)", "equivalent_wavevectors": 6, "frequency_cm-1": 12, "speed_km_per_s": 2.4, "lifetime_ps": 520, "percent_of_heat": 3.2}, {"branch": 1, "at": "q = (1/19, 0, 0)", "equivalent_wavevectors": 6, "frequency_cm-1": 11, "speed_km_per_s": 2.6, "lifetime_ps": 390, "percent_of_heat": 2.8}, {"branch": 2, "at": "q = (1/19, 0, 1/3)", "equivalent_wavevectors": 6, "frequency_cm-1": 19, "speed_km_per_s": 2.4, "lifetime_ps": 360, "percent_of_heat": 2.1}, {"branch": 2, "at": "q = (0, 1/19, 1/3)", "equivalent_wavevectors": 6, "frequency_cm-1": 22, "speed_km_per_s": 3.2, "lifetime_ps": 180, "percent_of_heat": 1.9}, {"branch": 1, "at": "q = (1/19, 0, 1/3)", "equivalent_wavevectors": 6, "frequency_cm-1": 18, "speed_km_per_s": 2.4, "lifetime_ps": 300, "percent_of_heat": 1.8}, {"branch": 3, "at": "q = (0, 1/19, 1/3)", "equivalent_wavevectors": 6, "frequency_cm-1": 36, "speed_km_per_s": 4.5, "lifetime_ps": 78, "percent_of_heat": 1.6}, {"branch": 1, "at": "q = (1/19, 1/19, 1/3)", "equivalent_wavevectors": 12, "frequency_cm-1": 24, "speed_km_per_s": 2.7, "lifetime_ps": 130, "percent_of_heat": 1.6}], "heat_capacity_weighted_anharmonic_linewidth_percent_of_frequency": 1.1, "cubic_forces_at_classical_thermal_displacements_percent_of_harmonic": 22, "four_phonon_percent_of_heat_carrying_phonons_scattering": 16, "tunnelling_percent_of_conductivity": 1}, "structure": {"cell": {"a": 4.082, "c": 19.971}, "sites": [["Mg", "3a", 0, 0, 0], ["Cd", "3a", 0, 0, 0.4981], ["S", "3a", 0, 0, 0.3707], ["S", "3a", 0, 0, 0.8775]], "relaxed_in": "r²SCAN", "starting_structure": "a calculated one from the Alexandria database"}, "ground_state": {"method": "r²SCAN", "program": "dft", "energy_above_hull_meV_per_atom": 20, "magnetic_order": "none"}, "notes_on_the_results": {"notes": ["The conductivity would be 22% higher without four-phonon scattering, and 5% lower in the relaxation-time approximation.", "Our own correction for the longest sound waves, which phono3py's mesh samples poorly, gives 10% of the conductivity.", "By the fitted force constants, the lowest optical mode at Γ is 62 cm⁻¹, moving the atoms mostly perpendicular to c, with 43% of its kinetic energy on S (40% on S1), 32% on Mg and 25% on Cd; and the lowest mode of the waves that double the cell, at q = (0, 0, 3/2), is 35 cm⁻¹, moving the atoms mostly perpendicular to c, with 81% of its kinetic energy on Cd and 19% on S (18% on S2). Under 40 cm⁻¹ the fit can be off by tens of cm⁻¹, and can hide a weak instability.", "A separate calculation of its harmonic spectrum, by frozen waves, found no imaginary mode at its own wavevectors."]}, "run_times": {"this_property": ["Drawing of randomly displaced supercells: 1 s on 4 vCPUs (AMD EPYC).", "r²SCAN single point, 20 runs: from 9 s (32 atoms, 12 k-points) to 28 s (32 atoms, 24 k-points) on 16 vCPUs (AMD EPYC), summing to 4.5 min.", "r²SCAN single point, 134 runs: from 6 s (16 atoms, 2×2×2 k-mesh) to 36 s (28 atoms, 12 k-points) on 4 vCPUs (AMD EPYC), summing to 39 min.", "r²SCAN DFPT permittivity and Born charges with their ground state (4 atoms, 196 k-points, further k-points of its own for the field's response): 33 s on 4 vCPUs (AMD EPYC).", "phono3py and FourPhonon, phonon Boltzmann transport with three-phonon scattering and randomly sampled four-phonon processes, after a fit of force constants to given forces (4 atoms, 3,249 three-phonon q-points): 2.9 min on 16 vCPUs (AMD EPYC).", "Together these used 4.6 vCPU-hours."]}}